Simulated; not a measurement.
{"formula": "BaAgS2", "space_group": "P4/mmm", "property": "relaxed structure and formation energy", "method": {"name": "r²SCAN+rVV10", "program": "dft"}, "notes": ["A learned potential took the relaxation's first steps, and DFT finished it. No distortion of lower symmetry was looked for, except any that an order of spins or orbitals brings, so the crystal may be unstable against one.", "The hull is built from a list of measured and predicted phases of these elements, in the same method. Most of those were relaxed by a learned potential and then loosely by DFT, which in a few left the potential's cell as it was.", "In our tests the cohesive energies of 22 transition metals missed by 0.4 eV per atom on average, and a compound carries its elements' errors in proportion.", "The states at the Fermi level are averaged over about 0.1 eV.", "The formation energy is relative to fcc Ag, bcc Ba and orthorhombic S₈."], "values": {"formation_energy_eV_per_atom": -1.246, "energy_above_hull_meV_per_atom": 58, "cohesive_energy_eV_per_atom": 4.13, "band_gap_eV": 0.0, "states_at_fermi_level_per_eV_per_atom": 0.26, "unenhanced_sommerfeld_coefficient_mJ_per_K2_per_mol_of_atoms": 0.61, "density_g_per_cm3": 5.0, "volume_Å3_per_atom": 25.68, "magnetic_order": "none", "dimensions_of_bonding": 3, "is_polar": false, "nearest_neighbours_Å": {"Ag–S": 2.48, "Ba–S": 3.24}, "neighbours": {"Ag": "4 S at 2.48 Å [AgS₄ square]", "Ba": "8 S at 3.24 Å [BaS₈ cube]", "S": "2 Ag at 2.48 Å (180° apart) and 4 Ba at 3.24 Å"}, "lowest_mixture_of_other_formulas": [{"formula": "BaAg2S2", "space_group": "R-3", "share_of_atoms": 0.625, "formation_energy_eV_per_atom": -1.068, "structure_is_from": "our own calculations"}, {"formula": "BaS3", "space_group": "P-42_1m", "share_of_atoms": 0.25, "formation_energy_eV_per_atom": -1.321, "structure_is_from": "the Materials Project"}, {"formula": "BaS", "space_group": "Fm-3m", "share_of_atoms": 0.125, "formation_energy_eV_per_atom": -2.448, "structure_is_from": "the Materials Project"}], "energy_above_that_mixture_meV_per_atom": 58}, "structure": {"cell": {"a": 4.963, "c": 4.171}, "sites": [["Ag", "1a", 0, 0, 0], ["Ba", "1d", 0.5, 0.5, 0.5], ["S", "2f", 0, 0.5, 0]], "relaxed_in": "r²SCAN+rVV10", "before_relaxation": {"source": "a calculated one from the Alexandria database", "space_group": "P4/mmm", "cell": {"a": 5.022, "c": 4.254}, "sites": [["Ag", "1a", 0, 0, 0], ["Ba", "1d", 0.5, 0.5, 0.5], ["S", "2f", 0, 0.5, 0]]}}, "notes_on_the_results": {"notes": ["Through its 4 S, Ag shares edges with 8 Ba, and corners with 4 Ag (Ag–S–Ag 180°). Through its 8 S, Ba shares faces with 2 Ba, edges with 8 Ag and 4 Ba, and corners with 8 Ba.", "The BaAg₂S₂ in the mixture lies 15 meV per atom below a measured form, which is in space group P-3m1 (COD 1509711).", "Another structure of this formula, one built by analogy with a form of BaCuS₂, in space group P4/nmm, lies 37 meV per atom above the crystal.", "No lower state came from starting with parallel spins."], "on_the_method": {"known_error": "On compounds with a large volume per atom in our tests, it missed measured formation enthalpies by 0.06 eV per atom and volumes by 1.7% on average. Its competing phases and elements may have used any of our builds. Put on one zero, their energies agreed within 0.13 meV per atom in nine of ten, but about one magnetic run in fifty ended in another state."}}, "run_times": {"relaxation_and_ground_state": ["The learned potential PET-MAD, first guess at the structure, which DFT may not use (4 atoms): 17 s on 4 vCPUs (AMD EPYC).", "r²SCAN+rVV10 single point, 4 runs (4 atoms): from 6 s (96 k-points, spin-polarised) to 11 s (300 k-points, light settings) on 4 vCPUs, summing to 32 s.", "r²SCAN+rVV10 relaxation (4 atoms, 360 k-points, 5 steps): 10 s on 4 vCPUs (AMD EPYC).", "r²SCAN+rVV10 relaxation (4 atoms, 2,048 k-points, 5 steps): 12 s on 16 vCPUs (Intel Xeon).", "r²SCAN+rVV10 single point with band energies (4 atoms, 432 k-points, bands at 210 k-points): 16 s on 4 vCPUs (AMD EPYC).", "Together these used 8.2 vCPU-minutes."]}}